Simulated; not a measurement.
{"formula": "BaAg2TiF8", "space_group": "P2/m", "property": "Bader charges", "method": {"name": "r²SCAN, with Bader's analysis of the density", "program": "our DFT code", "known_error": "In our tests on over 100 crystals, our DFT code's and VASP's mean charges of an element differed by 0.01 e in the median, and by about 0.3 e at most, in perchlorates, where our DFT code's match a calculation with all the electrons."}, "notes": ["Sites are numbered by element in the order of the structure's list, and are given only where an element's atoms differ by 0.05 e or more.", "A Bader charge is not an oxidation state: in a salt it's usually smaller, and in an alloy it also counts how the atoms share the space.", "Our own script averages the atoms' charges, and gives any maximum of the density on a bond between two like atoms of a non-metal or metalloid to those atoms.", "The remaining notes are on the crystal's structure and ground state.", "r²SCAN puts Cu's and Ag's filled d levels too high, so such a compound's gap is typically 1 to 2 eV too narrow, and can close."], "values": {"mean_charges_e": {"Ag": 0.81, "Ba": 1.74, "Ti": 2.53, "F": -0.74}, "charges_of_unlike_sites_e": {"F1": -0.8, "F2": -0.7, "F3": -0.73}, "mean_basin_volumes_Å3": {"Ag": 20.8, "Ba": 24.8, "Ti": 6.5, "F": 14.3}}, "structure": {"cell": {"a": 4.525, "b": 7.607, "c": 5.509, "beta": 96.06}, "sites": [["Ag", "2i", 0, 0.2541, 0], ["Ba", "1g", 0.5, 0, 0.5], ["Ti", "1h", 0.5, 0.5, 0.5], ["F", "2m", 0.0209, 0, 0.7538], ["F", "2n", 0.1547, 0.5, 0.2824], ["F", "4o", 0.3648, 0.3182, 0.6931]], "relaxed_in": "r²SCAN", "starting_structure": "a calculated one from the Alexandria database"}, "ground_state": {"method": "r²SCAN", "program": "our DFT code", "energy_above_hull_meV_per_atom": 79, "magnetic_order": "none"}, "run_times": {"this_property": ["Our DFT code, r²SCAN single point with Bader charges (12 atoms, 216 k-points): 26 s on 4 vCPUs (AMD EPYC)."]}}